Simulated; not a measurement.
{"formula": "NaLiB2N2H10", "space_group": "P-1", "property": "point defect", "of": {"defect": "B vacancy", "site": ["B", "2i", 0.3551, 0.6894, 0.6967]}, "method": {"name": "r²SCAN supercell at one k-point, searched from several starting structures in PBEsol, corrected for its size, and set against HSE06's band edges", "program": "VASP 6.6.1, with our DFT code for the band edges and the permittivity, and pydefect 0.10.1 for the correction"}, "notes": ["The remaining notes are on the crystal's structure and ground state.", "The gap in r²SCAN is typically 20 to 30% too narrow, by our tests."], "caution": "Some of these results are doubtful; see the notes after them.", "values": {"host_band_gap_eV": 5.56, "stable_charges": [1, -1], "transition_levels": [{"charges": "+1/-1", "above_valence_band_eV": 4.01, "below_conduction_band_eV": 1.55}], "formation_energy_with_fermi_level_at_valence_band_top_eV": {"+1": -2.87, "0": 1.44, "-1": 5.14}, "formation_energy_with_fermi_level_in_mid_gap_eV": -0.09, "growth_for_these_energies": {"chemical_potentials_from_elements_at_0_K_eV": {"B": -1.48}, "in_equilibrium_with": ["the phases into which the crystal would decompose, in its place", "solid BN from the Materials Project", "solid NH₃ from the Materials Project", "solid LiNH₂ from the Materials Project", "solid Li(NH₃)BH₄ from the Materials Project"]}, "capture_of_a_carrier": {"charge_before": -1, "captures": "hole", "zero_phonon_line_eV": 3.7, "relaxation_energy_eV": 2.53, "mean_phonon_energy_meV": null, "huang_rhys_factor": null, "classical_barrier_to_nonradiative_capture_eV": null, "emission_peak_if_radiative_eV": 1.17, "emission_width_at_300_K_eV": 0.99}}, "structure": {"cell": {"a": 5.056, "b": 7.147, "c": 8.777, "alpha": 102.55, "beta": 101.36, "gamma": 109.6}, "sites": [["Na", "2i", 0.1476, 0.268, 0.4813], ["Li", "2i", 0.4907, 0.061, 0.8697], ["B", "2i", -0.0366, 0.8717, 0.2478], ["B", "2i", 0.3551, 0.6894, 0.6967], ["N", "2i", 0.1078, 0.7573, 0.1429], ["N", "2i", 0.4883, 0.2214, 0.1163], ["H", "2i", 0.0452, 0.9756, 0.7941], ["H", "2i", -0.0232, 0.6825, 0.0262], ["H", "2i", 0.0974, 0.5725, 0.6704], ["H", "2i", 0.1159, 0.9365, 0.3904], ["H", "2i", 0.1325, 0.6419, 0.1868], ["H", "2i", 0.2677, 0.1704, 0.0979], ["H", "2i", 0.2911, 0.2366, 0.7577], ["H", "2i", 0.3625, 0.8316, 0.6373], ["H", "2i", 0.4738, 0.5898, 0.6231], ["H", "2i", 0.5394, 0.341, 0.0678]], "relaxed_in": "r²SCAN", "starting_structure": "a calculated one from the Open Quantum Materials Database"}, "ground_state": {"method": "r²SCAN", "program": "our DFT code", "energy_above_hull_meV_per_atom": 34, "magnetic_order": "none"}, "notes_on_the_results": {"notes": ["Charges from +3 to −1 were calculated, in a supercell of 128 atoms whose images lie 10.0 Å apart. There, at one mean-value k-point, away from Γ, VASP relaxed 15 defect structures with PBEsol, and then, with r²SCAN, the best at each charge that the defect held. A relaxation stops, often at its first step in the second functional, once it is predicted to gain under 4 meV more in the first or 8 meV in the second, and that gain is counted. One that runs out of steps may have up to 50 meV left. The size correction (after Kumagai and Oba) uses a static permittivity of 3.9 to 5.5 by axis. Of two sites it is on the one that is lowest at a charge of +1, by 0.13 eV in PBEsol. Its other charges were started only there, and on another site its levels may differ.", "Aligned by the mean electrostatic potential, HSE06's valence-band top lies 0.64 eV below r²SCAN's, and its conduction-band bottom 0.32 eV above r²SCAN's, whose gap is 4.59 eV with the supercell's settings. Unless it is said below, a deep level stays put while those edges move, so its depth changes by that edge's shift.", "The level (+1/−1) takes more than one electron at once (negative U), and there the charge 0 lies 0.31 eV higher.", "At a charge of +1, one H atom nearby moves 1.6 Å, and then has 1 H at 0.76 Å, while 2 other H atoms move 1.0 to 1.2 Å, and 4 atoms have between them formed 1 H–H bond of 0.76 Å and 1 H–N bond of 1.02 Å. At a charge of −1, one H atom nearby moves 1.4 Å, into the empty site, and then has 1 H at 0.78 Å, while 3 other H atoms move 0.9 to 1.1 Å.", "By these energies the crystal can't form from H₂ and N₂ at 1000 K and 1 bar (−0.71 eV for H and −1.03 eV for N), so, of the growths that its competing phases allow, the one that needs the least of those gases is taken, whether or not it is the best. These energies put the crystal 34 meV per atom above its competing phases of other formulas, so it is taken as level with them, which narrows the chemical potentials' range or fixes them.", "At a charge of −1 the defect can capture a hole from the valence-band top, which frees 3.70 eV. The atoms then rearrange, by 7.2 amu^½ Å in mass-weighted distance, and give 2.53 eV to phonons, so the emission peaks at 1.17 eV. Of that relaxation, 0.35 eV is the correction for the cell's size, mostly for the ions' polarisation beyond it. The motion and its forces are only those within the cell. An atom moves by 1.5 Å or more, so that distance is too long if a like site lies nearer. By the forces that set off that motion, the phonons' mean energy is 54 meV, and so the Huang–Rhys factor is 47. That makes the band 0.87 eV wide at half its height in the cold, and 0.99 eV at 300 K. The two states' parabolas cross 0.14 eV up, which is the classical barrier to capture without light. Any error in HSE06's gap passes into these energies. This capture is at the level (0/−1), 3.70 eV above the valence-band top and 1.86 eV below the conduction-band bottom. That isn't among the levels above, since the state at a charge of 0 misses being stable by 0.31 eV where it comes nearest. In that state, with one unpaired electron and 47% of the atoms' spin on one N, one H and one Na, one H atom nearby moves 2.1 Å away from the site, and then has 1 H at 0.80 Å, while 2 other H atoms move 1.4 to 1.7 Å, and 4 atoms have between them formed 1 H–H bond of 0.80 Å and 1 H–N bond of 1.05 Å. One pair of parabolas doesn't describe so long a move, so the phonons' energy, the Huang–Rhys factor and the barrier can't be trusted. The hole is taken from its band's edge, though by this method it first traps itself in this crystal, by 1.13 eV, which would lower the zero-phonon line by as much. In our tests in GaN, this method's emission peaks were 0.15 to 0.9 eV too low.", "With the Fermi level less than 2.87 eV above the valence-band top, or less than 0.42 eV below the conduction-band bottom, its energy is below zero, so it would form until it had pushed the Fermi level back.", "Only the nearest neighbours are listed, so longer bonds may be left out. HSE06 often makes so wide a gap too narrow, by a few tenths of an eV or, in the widest, by over 2 eV, so levels may lie further from one edge or both than is given, and one just inside the true gap may be missed. The edges' error also passes into the formation energies of charged states, and of those with a shallow or localised carrier.", "The remaining notes are on the crystal's structure and ground state.", "Learned potentials relaxed some other structures of this formula and put them higher, and DFT didn't calculate them, so one may still be lower."], "on_the_method": {"known_error": "This sort of defect wasn't checked systematically, but donors' levels deeper than 0.1 eV were 0.4 eV from measured ones on average, and anion vacancies' 0.6 eV; formation energies were 0.5 eV off for Schottky and Frenkel pairs, nearly all in halides, and a like calculation of neutral oxygen vacancies was 0.8 eV off."}}, "run_times": {"this_property": ["Our DFT code, r²SCAN single point (32 atoms, 48 k-points): 3 s on 16 vCPUs (AMD EPYC).", "Our DFT code, HSE06 single point with band energies (32 atoms, 24 k-points, bands at 1 k-point): 50 s on 16 vCPUs (Intel Xeon).", "Our DFT code, r²SCAN single point with band energies (32 atoms, 72 k-points, bands at 4 k-points): 7 s on 16 vCPUs (Intel Xeon).", "Our DFT code, r²SCAN DFPT Γ-point phonons, permittivity and Born charges with their ground state (32 atoms, 48 k-points, further k-points of its own for the field's response): 49 s on 16 vCPUs (AMD EPYC).", "pydefect, finite-size charge corrections, 15 runs: 2 to 4 s each on 4 vCPUs, summing to 37 s.", "Its runs, timed or not, include those on the perfect crystal, and any on an element, but not those behind its hull of competing phases."]}}